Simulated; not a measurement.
{"reaction": "GaH(NMe2)2 → Ga(NMe2)2 + H", "what": "Loss of H from bis(dimethylamido)hydridogallium as a radical, in the gas", "ligands": {"NMe2": "dimethylamido"}, "about": "Each species is calculated as one uncharged molecule in vacuum, in its lowest form found, whatever its form in a real solid, liquid or vapour. Molecules are chosen to fill series, and some have never been made.", "series": ["Loss of H from MH(NMe2)2 as a radical, in the gas", "Loss of X from Ga(NMe2)2X as a radical, in the gas", "Loss of H from GaHZ2 as a radical, in the gas", "Loss of H from GaHₙ(NMe2)₃₋ₙ as a radical, in the gas"], "method": {"program": "The DFT code, in Gaussian basis sets, with all electrons and scalar relativity (X2C).", "structures": "Shapes, conformers and spins were searched with the learned potential OrbMol-v2. The lowest few of each spin were then relaxed in PBE0-D3(BJ), which also gave the harmonic vibrations. That used x2c-TZVPPall on C and H, and the energies' basis on other atoms.", "energies": "Single points on those structures, each with a search for lower electronic states, in x2c-TZVPPall (quadruple zeta from K on) with added diffuse functions, and with no counterpoise correction. Open shells are unrestricted, and so is a singlet where that lowers it. Each species has the spin that is lowest in ωB97M-V, which is the main method. ωB97M(2) is a double hybrid.", "CCSD(T)": "On restricted Hartree–Fock orbitals, in x2c-TZVPPall, plus MP2's change on going to x2c-QZVPPall with added diffuse functions. Hf to Hg instead have cc-pwCVTZ-PP and cc-pwCVQZ-PP, with core potentials. The valence is correlated, with any shells just under it, and the rest is frozen. It isn't extrapolated to a complete basis.", "thermal_terms": "An ideal gas at 1 bar, of rigid rotors with PBE0-D3(BJ)'s unscaled harmonic vibrations. The entropy of modes under about 100 cm⁻¹ is damped by Grimme's formula. Only one conformer counts, so entropies and free energies of floppy molecules are rough. All the methods share these terms, and the spin–orbit shift.", "charges_and_bond_orders": "Intrinsic charges and spin populations come from the DFT code's own form of intrinsic atomic orbitals, and bond orders are Wiberg–Mayer indices in similar orbitals.", "spin_orbit_coupling": "Only degenerate radicals' first-order lowering is counted, from their PBE0 orbitals, or for a free atom from the DFT code's built-in PBE atom."}, "check_against_measurements": "This reaction counts as unchecked, as the check had too few cases like it. On 36 measured main-group bond enthalpies (nearly all to H, halogens or alkyls, and none of them to Ga or In), ωB97M-V is off by a mean of 10 kJ/mol (3.1%), and passes the marks that were set beforehand.", "check_of_the_search": "Of 139 random reactions that were searched again, with 2.5 times the effort and other random starts, 0 of 263 species and 2 of 32 saddles came out over 4 kJ/mol lower. The largest fall in a barrier was 41 kJ/mol (13%). The reaction enthalpies moved by a mean of 0.1 kJ/mol (0.04%). That leaves out 1 whose repeat hadn't ended.", "products_less_reactants": {"enthalpy_at_298_K_kJ_per_mol": {"ωB97M-V": 345.4, "PBE0-D3(BJ)": 330.1, "r²SCAN-D4": 328.5, "ωB97M(2)": 346.5, "CCSD(T)": 349.4}, "agreement": "The 5 values agree on its sign. They span 21 kJ/mol, or 6% of ωB97M-V's.", "its_parts_kJ_per_mol": {"ωB97M-V electronic energy": 361.0, "spin–orbit shift": 0.0, "PBE0-D3(BJ) zero-point energy": -21.4, "heating to 298 K": 5.8}, "PBE0-D3(BJ)_entropy_at_298_K_J_per_mol_K": 120, "ωB97M-V_Gibbs_energy_at_1_bar_kJ_per_mol": {"298 K": 310, "500 K": 285, "700 K": 260}, "D3(BJ)_dispersion's_part_of_PBE0's_value_kJ_per_mol": 0.7}, "the_broken_bond_in_PBE0-D3(BJ)": {"ligand": "H", "distances_Å": {"Ga–H": 1.542}, "bond_order": 0.93, "relaxed_force_constant_N_per_m": 236, "ligand's_intrinsic_charge_e": -0.15, "ligand's_Bader_charge_e": -0.38, "electronic_energy_to_part_the_unrelaxed_fragments_kJ_per_mol": 352, "their_relaxation_afterwards_kJ_per_mol": {"the rest": -7, "the ligand": 0}}, "ceilings_on_the_rate": {"method": "A rough ceiling, as no path was searched: the equilibrium constant, times the rate at which the two products would rejoin if every collision of hard spheres 5 Å across did so, and at most kT/h. A barrier to rejoining, a change of spin or the need to line up makes the real rate lower, perhaps by powers of ten. It's the forward rate alone, in the high-pressure limit, so a small molecule at a reactor's pressure can be far slower, and a surface far faster. The rates aren't checked against measurements, and an error of 10 kJ/mol changes one 8-fold at 300 °C. The methods share their entropies, whose error can be tenfold too, and isn't in the spread.", "200 °C": {"log10_of_the_rate_per_s": {"ωB97M-V": -21.3, "PBE0-D3(BJ)": -19.6, "r²SCAN-D4": -19.4, "ωB97M(2)": -21.4, "CCSD(T)": -21.7}, "spread_across_methods_in_powers_of_ten": 2.3, "in_ωB97M-V": {"set_by": "the products' parting", "ΔH_kJ_per_mol": 347, "log10_of_the_prefactor_of_exp(−ΔH/RT)_per_s": 17.1}}, "300 °C": {"log10_of_the_rate_per_s": {"ωB97M-V": -14.6, "PBE0-D3(BJ)": -13.2, "r²SCAN-D4": -13.1, "ωB97M(2)": -14.7, "CCSD(T)": -15.0}, "spread_across_methods_in_powers_of_ten": 1.9, "in_ωB97M-V": {"set_by": "the products' parting", "ΔH_kJ_per_mol": 348, "log10_of_the_prefactor_of_exp(−ΔH/RT)_per_s": 17.1}}, "400 °C": {"log10_of_the_rate_per_s": {"ωB97M-V": -10.0, "PBE0-D3(BJ)": -8.8, "r²SCAN-D4": -8.7, "ωB97M(2)": -10.1, "CCSD(T)": -10.3}, "spread_across_methods_in_powers_of_ten": 1.6, "in_ωB97M-V": {"set_by": "the products' parting", "ΔH_kJ_per_mol": 349, "log10_of_the_prefactor_of_exp(−ΔH/RT)_per_s": 17.1}}}, "species": [{"species": "GaH(NMe2)2", "name": "bis(dimethylamido)hydridogallium", "formula": "C4H13GaN2", "spin": "singlet", "starts_relaxed": {"by the learned potential": 32, "by DFT, until clearly higher": 1}, "in_PBE0-D3(BJ)": {"bonds_to_the_centre": [{"ligand": "H", "count": 1, "distances_Å": {"Ga–H": 1.542}, "bond_order": 0.93, "relaxed_force_constant_N_per_m": 236, "ligand's_intrinsic_charge_e": -0.15}, {"ligand": "NMe2", "count": 2, "distances_Å": {"Ga–N": 1.815}, "bond_order": 0.98, "relaxed_force_constant_N_per_m": 363, "ligand's_intrinsic_charge_e": -0.3}], "angles_degrees": {"H–Ga–N": [119], "N–Ga–N": [122]}, "centre's_charge_e": {"intrinsic": 0.75, "Bader": 1.47}, "dipole_moment_D": 0.51, "highest_filled_level_eV": -5.77, "orbital_gap_eV": 5.46, "zero_point_energy_kJ_per_mol": 448.6, "entropy_at_298_K_J_per_mol_K": 423, "strongest_harmonic_infrared_bands_[cm⁻¹,km/mol]": [[1015, 198], [1245, 143], [2021, 124], [2969, 491], [2999, 216]], "atoms_Å": "Ga 0.000 0.000 0.000; H -0.989 -0.763 0.904; C 0.945 2.698 -0.569; N 0.273 1.770 0.299; C -0.207 2.388 1.507; H 0.307 3.569 -0.779; H 1.877 3.083 -0.130; H 1.189 2.240 -1.527; H -0.748 1.669 2.124; H 0.614 2.796 2.115; H -0.890 3.222 1.287; C 1.974 -0.447 -2.098; N 0.850 -0.901 -1.327; C 0.413 -2.219 -1.709; H 2.365 0.494 -1.712; H 2.794 -1.178 -2.063; H 1.722 -0.299 -3.159; H 1.224 -2.954 -1.616; H -0.413 -2.553 -1.077; H 0.066 -2.251 -2.752"}}, {"species": "Ga(NMe2)2", "name": "bis(dimethylamido)gallium", "formula": "C4H12GaN2", "spin": "doublet", "⟨S²⟩_in_ωB97M-V": 0.754, "starts_relaxed": {"by the learned potential": 32, "by DFT, until clearly higher": 1}, "in_PBE0-D3(BJ)": {"bonds_to_the_centre": [{"ligand": "NMe2", "count": 2, "distances_Å": {"Ga–N": 1.851}, "bond_order": 1.0, "relaxed_force_constant_N_per_m": 199, "ligand's_intrinsic_charge_e": -0.28}], "angles_degrees": {"N–Ga–N": [114]}, "centre's_charge_e": {"intrinsic": 0.55, "Bader": 1.01}, "centre's_intrinsic_spin_population": 0.69, "dipole_moment_D": 0.38, "highest_filled_level_eV": -5.34, "orbital_gap_eV": 2.82, "zero_point_energy_kJ_per_mol": 427.2, "entropy_at_298_K_J_per_mol_K": 428, "strongest_harmonic_infrared_bands_[cm⁻¹,km/mol]": [[991, 196], [1232, 86], [2969, 517], [3003, 172], [3102, 38]], "atoms_Å": "Ga 0.000 0.000 0.000; C 0.332 0.447 -2.834; N 0.897 0.568 -1.516; C 2.331 0.711 -1.534; H -0.748 0.298 -2.781; H 0.761 -0.392 -3.402; H 0.514 1.359 -3.420; H 2.622 1.650 -2.027; H 2.826 -0.107 -2.078; H 2.733 0.729 -0.520; C 1.252 1.977 1.678; N 0.726 0.638 1.579; C 0.385 0.077 2.859; H 0.572 2.654 2.215; H 1.431 2.398 0.688; H 2.207 1.980 2.223; H 1.279 -0.022 3.491; H -0.335 0.697 3.414; H -0.049 -0.918 2.743"}}, {"species": "H", "name": "hydrogen atom", "formula": "H", "smiles": "[H]", "spin": "doublet", "⟨S²⟩_in_ωB97M-V": 0.75}], "run_times": ["search over shapes, conformers and spins, with the learned potential OrbMol-v2, 2 runs (19 to 20 atoms): 95 to 120 s each on 4 vCPUs (AMD EPYC).", "PBE0-D3(BJ) relaxations and vibrations, in the DFT code, 2 runs (19 to 20 atoms): 164 to 188 s each on 8 vCPUs (AMD EPYC).", "single points in four functionals, with PBE0's charges and bond orders, in the DFT code, 2 runs (19 to 20 atoms): 81 to 138 s each on 8 vCPUs (AMD EPYC).", "PBE0-D3(BJ) relaxations and vibrations, in the DFT code (1 atoms): 4 s on 4 vCPUs (Intel Xeon).", "single points in four functionals, with PBE0's charges and bond orders, in the DFT code (1 atoms): 7 s on 4 vCPUs (Intel Xeon).", "CCSD(T) in a triple-zeta basis, and MP2 in a quadruple-zeta one, in the DFT code (20 atoms): 366 s on 16 vCPUs (AMD EPYC).", "CCSD(T) in a triple-zeta basis, and MP2 in a quadruple-zeta one, in the DFT code, in which at least one calculation stopped for want of memory (19 atoms): 67 s on 16 vCPUs (AMD EPYC).", "CCSD(T) in a triple-zeta basis, and MP2 in a quadruple-zeta one, in the DFT code (19 atoms): 1,063 s on 32 vCPUs (AMD EPYC).", "CCSD(T) in a triple-zeta basis, and MP2 in a quadruple-zeta one, in the DFT code (1 atoms): 2 s on 4 vCPUs (AMD EPYC).", "PBE0-D3(BJ) single points of the two unrelaxed fragments, in the DFT code (19 atoms): 10 s on 4 vCPUs (AMD EPYC)."]}